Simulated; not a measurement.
{"formula": "K4HI2Cl", "space_group": "P2/m", "property": "effective masses", "method": {"name": "r²SCAN+rVV10 without spin–orbit coupling or phonons, as the bare bands' conductivity masses, averaged over each edge's carriers at 300 K", "program": "The DFT code and BoltzTraP2 26.3.1", "known_error": "We have no test on bands as narrow as its holes', whose masses depend strongly on the functional, and whose real carriers often hop as small polarons, while in our tests the electrons' masses of 12 semiconductors were 8% off HSE06's."}, "notes": ["A carrier's mass is the harmonic mean over directions.", "The distance to the next band is the least at one k-point, among the states within 0.1 eV of the edge.", "Values are capped at 50 mₑ. A heavier mass is only rough, and the interpolation's noise can make it far too light.", "Coordinates of k are in the reciprocal axes of the conventional cell.", "The remaining notes are on the crystal's structure and ground state.", "The gap in r²SCAN+rVV10 is typically 20 to 30% too narrow, by our tests."], "values": {"electron_mass_mₑ": 0.82, "electron_masses_by_direction_mₑ": {"along b": 0.75, "at 11° from the normal to the ab plane": 0.78, "at 11° from a": 0.93}, "electron_density_of_states_mass_mₑ": 0.82, "effective_density_of_conduction_states_at_300_K_per_cm3": 1.9e+19, "conduction_bottom_at": "zone-boundary point k = (0.5, 0, 0)", "distance_to_the_next_conduction_band_eV": 0.83, "hole_mass_mₑ": 9.2, "hole_masses_by_direction_mₑ": {"along b": 3.7, "at 3° from c": 22, "at 3° from the normal to the bc plane": "over 50"}, "hole_density_of_states_mass_mₑ": 10, "effective_density_of_valence_states_at_300_K_per_cm3": 7.9e+20, "valence_top_at": "zone-boundary point k = (0, 0.5, 0)", "distance_to_the_next_valence_band_eV": 0.42}, "structure": {"cell": {"a": 7.965, "b": 4.603, "c": 8.045, "beta": 109.18}, "sites": [["K", "2m", 0.2538, 0, 0.787], ["K", "2n", 0.2303, 0.5, 0.2106], ["H", "1a", 0, 0, 0], ["I", "1f", 0, 0.5, 0.5], ["I", "1g", 0.5, 0, 0.5], ["Cl", "1e", 0.5, 0.5, 0]], "relaxed_in": "r²SCAN+rVV10", "starting_structure": "a calculated one from the Alexandria database"}, "ground_state": {"method": "r²SCAN+rVV10", "program": "dft", "energy_above_hull_meV_per_atom": 43, "magnetic_order": "none"}, "notes_on_the_results": {"notes": ["Holes, whose edge lies at the zone-boundary point k = (0, 0.5, 0): 3.72 mₑ along b, 22.2 at 3° from c and 91 at 3° from the normal to the bc plane, with a harmonic mean of 9.24. Their density-of-states mass, with all bands and valleys, is 9.99 mₑ. At the edge's own wavevector, the next band lies 1.12 eV lower. Among the states within 0.1 eV of the edge, that vertical distance falls to about 0.42 eV."]}, "run_times": {"this_property": ["r²SCAN+rVV10 single point with band energies, 5 runs (8 atoms, 32 k-points): from 6 s (bands at 63 k-points) to 17 s (bands at 320 k-points) on 16 vCPUs (Intel Xeon), summing to 57 s.", "r²SCAN+rVV10 single point with band energies (8 atoms, 32 k-points, bands at 1 k-point): 9 s on 4 vCPUs (Intel Xeon).", "BoltzTraP2, band interpolation and Boltzmann transport (8 atoms, 2 bands, 581 irreducible k-points): 7 s on 4 vCPUs (AMD EPYC).", "Together these used 16 vCPU-minutes."]}}